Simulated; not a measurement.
{"formula": "Co3MnO8", "space_group": "P6_3mc", "property": "altermagnetism and spin splitting", "method": {"name": "r²SCAN+U (U = 2.3 eV on Co and 1.7 eV on Mn)", "program": "dft", "known_error": "Its classing of a given order agreed with a second analysis for all 137 antiferromagnets in our tests, and r²SCAN overstated the largest splitting by 40% in the one metal that we set against photoemission (Yang et al., arXiv:2405.12575)."}, "notes": ["The remaining notes are on the crystal's structure and ground state.", "In our tests on oxides, the gap in r²SCAN with a U missed measured ones by 0.5 eV on average, and was about as often too wide as too narrow.", "r²SCAN+U can choose the wrong magnetic order, or give one to a crystal that really has none."], "values": {"is_altermagnet": true, "largest_spin_moment_within_a_sphere_μB": 2.63, "wave_type": "g", "mean_splitting_in_the_top_1_eV_of_filled_states_eV": 0.012, "mean_splitting_in_the_bottom_1_eV_of_empty_states_eV": 0.011, "largest_splitting_in_those_filled_states_eV": 0.153, "is_clearly_below_other_sorts_of_order": true, "best_other_order_less_best_altermagnet_meV_per_magnetic_atom": 2.1}, "structure": {"cell": {"a": 5.559, "c": 8.557}, "sites": [["Co", "6c", 0.1673, 0.8327, 0], ["Mn", "2b", "1/3", "2/3", 0.2747], ["O", "2a", 0, 0, 0.1122], ["O", "2b", "1/3", "2/3", 0.8881], ["O", "6c", 0.1651, 0.8349, 0.3943], ["O", "6c", 0.4808, 0.5192, 0.1285]], "relaxed_in": "r²SCAN+U (U = 2.3 eV on Co and 1.7 eV on Mn)", "starting_structure": "a calculated one from the Materials Project"}, "ground_state": {"method": "r²SCAN+U", "program": "dft", "energy_above_hull_meV_per_atom": 153, "magnetic_order": "antiferromagnetic"}, "notes_on_the_results": {"notes": ["In the calculated order, spins are parallel out to 2.84 Å, and opposed in all of the Co–Mn pairs at 3.38 Å and in all of the Co–Co pairs at 4.57 Å. The real crystal's pattern can be another.", "It is an altermagnet, of g-wave type. No translation or inversion takes one spin's atoms to the other's, but a sixfold screw rotation does. So the two spins' bands are split, with a sign that changes across four surfaces through Γ. Of the orders that were searched, the best that isn't an altermagnet lies 3.4 meV per Co or Mn atom higher. An order that alternates from cell to cell is no altermagnet. For each of the 3 distinct ways to double the cell, the one that is most like this order was also run, with no atom moved from this order's own relaxed structure. The lowest of those, which alternates across the (001) planes, lies 2.1 meV per Co or Mn atom higher. The energy that is given for the best other order counts the lowest of the doubled cells too.", "The splittings leave out spin–orbit coupling, and are between each band and the same band of the other spin at its k-point. A mean splitting is over a mesh of 1,009 k-points that is skewed to keep off the planes where symmetry allows no splitting. The largest splitting found in the top 1 eV of the filled states is 0.15 eV, between −1.05 and −0.90 eV from the valence top, at a point near k = (0.35, 0.01, 0.2). Bands are paired in order of energy, which understates a splitting where they cross. Here k is in the reciprocal axes of the conventional cell."]}, "run_times": {"this_property": ["r²SCAN+U single point with band energies, 2 runs (24 atoms, 245 k-points, bands at 252 k-points, spin-polarised): 96 s to 1.7 min each on 16 vCPUs (AMD EPYC).", "r²SCAN+U single point, 4 runs (spin-polarised): from 18 s (24 atoms, 144 k-points) to 60 s (48 atoms, 72 k-points) on 16 vCPUs (AMD EPYC), summing to 2.5 min.", "Together these used 94 vCPU-minutes."]}}